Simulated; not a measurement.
{"material": "amorphous Al₀.₉Sc₀.₁O₁.₅ on Ge", "family": "amorphous insulators on silicon, germanium and other cubic channels", "design": {"channel": "Ge", "host": "Al", "guest": "Sc", "share": 0.1, "nitrogen": 0}, "what": "one periodic stack of amorphous Al₀.₉Sc₀.₁O₁.₅ and Ge(001), with two interfaces", "formula": "Al54Sc6Ge88O106", "method": "A stack is periodic, with two abrupt interfaces on Ge(001), and has no native oxide, interlayer, hydrogen or fixed charge. The insulator has just enough extra anions to take the electrons of the faces' cut bonds. The insulator was melted and quenched between the faces by the learned potential PET-MAD, with every mass set to 25 u, under restraints that keep the channel whole, its back bonds free of anions, the anions apart and the film unpolarised. Then r²SCAN relaxed it for up to about eight steps at one k-point, with the channel's inner planes held, and lined up the two sides by the potentials at their atoms. The insulator's edges are medians over 6 cells of the glass alone, which PET-MAD quenched and r²SCAN relaxed. They are from PBE0 with 1/ε∞ of exact exchange, in one snapshot of PET-MAD's zero-point and 300 K vibrations. The channel's edges are HSE06's at r²SCAN's lattice, with the valence edge raised as spin–orbit coupling raises r²SCAN's. The code is our DFT code, but for the channel's lattice and spin–orbit shift and the glass's ε∞, which are VASP's.", "check_against_measurements": {"summary": "This method failed its check, against internal photoemission from one group on 12 channels and photoemission from seven groups on silicon. Between channels, a change in the insulator's conduction edge over the channel's valence edge was 0.68 eV off (root mean square), where 0.5 was allowed and predicting no change gives 0.70. A change of insulator was 0.69 eV off for electrons, against 0.64, and 0.87 for holes, against 0.92. Without silica, both were about twice as far off as predicting no change. Against internal photoemission, the conduction edges of insulators other than silica lay 0.5 eV too low on silicon, on average, and 0.5 eV too high on germanium. Barriers for holes were 0.7 eV too high on average, and Al₂O₃'s and HfO₂'s on silicon 0.9 to 2.3 eV too high. Nine of the alloy channels weren't compared, SiGe among them. The channel's gap, which the barrier for electrons subtracts, is unchecked, as are the density, the permittivity and the bonds.", "properties": {}}, "caveats": ["The potential feels no long-range field, and it sets where the ions near the interface end up, and so the interface's dipole. Melting eight pairs again in r²SCAN moved their mean barriers by up to 0.7 eV, and the standard errors leave that out.", "A stack has a gap if r²SCAN gives it over 0.3 eV at its one k-point. The others are averaged in, and the mean is unsound if they are the majority.", "By our own rule, a cell is partly crystallised if its cations' strongest Bragg peak is over half a perfect crystal's. Glassy ones have 0.15 to 0.4 of it, and some lie between.", "The hybrid's gaps of these glasses can miss those of real films by about 2 eV either way. Silica's is 9.9 eV against a measured 8.9 (Afanas'ev and Stesmans, 2000)."], "against_photoemission": "This very pair wasn't compared. In the check's Al₂O₃ on Ge, the insulator's conduction edge over the channel's valence edge is 0.58 eV above one group's measured value, and the barrier for holes is 0.48 eV above what follows from that group's gap of the insulator. This design may miss by another amount.", "this_stack": {"electron_barrier_ev": 2.903, "hole_barrier_ev": 3.481, "r2scan_gap_at_one_k_point_ev": 0.703}, "mean_of_all_stacks": {"electron_barrier_ev": 2.637, "hole_barrier_ev": 3.746, "percent_with_a_gap": 90.0}, "partly_crystallised": false, "strongest_bragg_peak_of_the_cations": 0.206, "mean_atom_of_the_channel_faces": {"bonds_to_insulator_anions": 2.062, "bonds_to_insulator_cations": 0.0, "bonds_along_the_face": 0.0, "share_with_under_four_bonds": 0.0}, "largest_force_left_ev_angstrom": 0.091, "quench_ps": 14.1, "structure_from_learned_potential": {"lattice_angstrom": [[11.361, 0.0, 0.0], [0.0, 11.361, 0.0], [0.0, 0.0, 31.942]], "sites_fractional": [["Ge", 0.9866, 0.0035, 0.4286], ["Ge", 0.2349, 0.1781, 0.4565], ["Ge", 0.0457, 0.5216, 0.4432], ["Ge", 0.2389, 0.7345, 0.4598], ["Ge", 0.5379, 0.0152, 0.4377], ["Ge", 0.7228, 0.2422, 0.4428], ["Ge", 0.4987, 0.5312, 0.4499], ["Ge", 0.784, 0.768, 0.4436], ["Ge", 0.1543, 0.3616, 0.4066], ["Ge", 0.3799, 0.1199, 0.4004], ["Ge", 0.1329, 0.8656, 0.4027], ["Ge", 0.3726, 0.6398, 0.403], ["Ge", 0.6124, 0.3891, 0.4033], ["Ge", 0.8658, 0.1451, 0.3945], ["Ge", 0.6418, 0.8723, 0.3968], ["Ge", 0.895, 0.6271, 0.4001], ["Ge", 0.0097, 0.2637, 0.357], ["Ge", 0.2521, 0.9967, 0.3569], ["Ge", 0.0059, 0.7548, 0.3546], ["Ge", 0.2557, 0.5014, 0.3584], ["Ge", 0.4987, 0.2561, 0.3569], ["Ge", 0.7545, 0.0045, 0.353], ["Ge", 0.5011, 0.7543, 0.3565], ["Ge", 0.7525, 0.5021, 0.3588], ["Ge", 0.125, 0.125, 0.3112], ["Ge", 0.375, 0.375, 0.3112], ["Ge", 0.125, 0.625, 0.3112], ["Ge", 0.375, 0.875, 0.3112], ["Ge", 0.625, 0.125, 0.3112], ["Ge", 0.875, 0.375, 0.3112], ["Ge", 0.625, 0.625, 0.3112], ["Ge", 0.875, 0.875, 0.3112], ["Ge", 0.0, 0.0, 0.2668], ["Ge", 0.25, 0.25, 0.2668], ["Ge", 0.0, 0.5, 0.2668], ["Ge", 0.25, 0.75, 0.2668], ["Ge", 0.5, 0.0, 0.2668], ["Ge", 0.75, 0.25, 0.2668], ["Ge", 0.5, 0.5, 0.2668], ["Ge", 0.75, 0.75, 0.2668], ["Ge", 0.125, 0.375, 0.2223], ["Ge", 0.375, 0.125, 0.2223], ["Ge", 0.125, 0.875, 0.2223], ["Ge", 0.375, 0.625, 0.2223], ["Ge", 0.625, 0.375, 0.2223], ["Ge", 0.875, 0.125, 0.2223], ["Ge", 0.625, 0.875, 0.2223], ["Ge", 0.875, 0.625, 0.2223], ["Ge", 0.0, 0.25, 0.1778], ["Ge", 0.25, 0.0, 0.1778], ["Ge", 0.0, 0.75, 0.1778], ["Ge", 0.25, 0.5, 0.1778], ["Ge", 0.5, 0.25, 0.1778], ["Ge", 0.75, 0.0, 0.1778], ["Ge", 0.5, 0.75, 0.1778], ["Ge", 0.75, 0.5, 0.1778], ["Ge", 0.125, 0.125, 0.1334], ["Ge", 0.375, 0.375, 0.1334], ["Ge", 0.125, 0.625, 0.1334], ["Ge", 0.375, 0.875, 0.1334], ["Ge", 0.625, 0.125, 0.1334], ["Ge", 0.875, 0.375, 0.1334], ["Ge", 0.625, 0.625, 0.1334], ["Ge", 0.875, 0.875, 0.1334], ["Ge", 0.9964, 0.9985, 0.0917], ["Ge", 0.2518, 0.2523, 0.0894], ["Ge", 0.0079, 0.4945, 0.0859], ["Ge", 0.2551, 0.7449, 0.0868], ["Ge", 0.5057, 0.9969, 0.0879], ["Ge", 0.755, 0.2457, 0.0879], ["Ge", 0.4928, 0.5076, 0.0895], ["Ge", 0.7601, 0.7445, 0.0878], ["Ge", 0.1278, 0.362, 0.0391], ["Ge", 0.3845, 0.1329, 0.0473], ["Ge", 0.1282, 0.8826, 0.0505], ["Ge", 0.3701, 0.6147, 0.0369], ["Ge", 0.632, 0.3893, 0.0512], ["Ge", 0.8715, 0.1047, 0.0434], ["Ge", 0.6373, 0.8731, 0.044], ["Ge", 0.8984, 0.629, 0.041], ["Ge", 0.0146, 0.2087, 0.0016], ["Ge", 0.2345, 0.0256, 0.0096], ["Ge", 0.0214, 0.7722, 0.9983], ["Ge", 0.2788, 0.446, 0.9899], ["Ge", 0.5111, 0.268, 0.0075], ["Ge", 0.7835, 0.9523, 0.9921], ["Ge", 0.5304, 0.7299, 0.0025], ["Ge", 0.7393, 0.526, 0.0048], ["O", 0.122, 0.9763, 0.7052], ["O", 0.1127, 0.8707, 0.8767], ["O", 0.8565, 0.8701, 0.57], ["O", 0.205, 0.7944, 0.746], ["O", 0.2838, 0.2653, 0.5021], ["O", 0.787, 0.6963, 0.8101], ["Al", 0.2236, 0.2479, 0.7557], ["Al", 0.9683, 0.393, 0.842], ["Al", 0.3524, 0.0713, 0.8073], ["Al", 0.1386, 0.5708, 0.5427], ["O", 0.268, 0.0506, 0.4916], ["O", 0.9295, 0.5097, 0.8091], ["O", 0.652, 0.6413, 0.9838], ["Al", 0.0118, 0.2655, 0.7074], ["Al", 0.4191, 0.9229, 0.94], ["O", 0.0791, 0.9533, 0.6194], ["Al", 0.8691, 0.2048, 0.8804], ["O", 0.5939, 0.0456, 0.7033], ["Sc", 0.8195, 0.5764, 0.76], ["Al", 0.3044, 0.6728, 0.7491], ["Al", 0.7107, 0.9435, 0.6883], ["Al", 0.8792, 0.4266, 0.5187], ["Al", 0.4758, 0.3462, 0.6845], ["O", 0.5115, 0.1454, 0.6197], ["Al", 0.5712, 0.0095, 0.8238], ["O", 0.1326, 0.1184, 0.5523], ["O", 0.6688, 0.7403, 0.8871], ["Al", 0.7467, 0.8776, 0.8969], ["O", 0.5381, 0.3779, 0.8045], ["O", 0.9859, 0.1498, 0.7462], ["O", 0.4945, 0.0667, 0.7786], ["O", 0.6262, 0.7061, 0.568], ["O", 0.7321, 0.2099, 0.9062], ["Al", 0.5757, 0.7329, 0.7471], ["O", 0.0162, 0.9895, 0.8177], ["Al", 0.1511, 0.6756, 0.6351], ["Al", 0.1896, 0.7752, 0.9106], ["O", 0.4294, 0.9726, 0.8436], ["O", 0.9104, 0.3, 0.5501], ["Sc", 0.0618, 0.1346, 0.6115], ["O", 0.3522, 0.2115, 0.8341], ["O", 0.2351, 0.9696, 0.7972], ["Al", 0.7879, 0.9789, 0.6063], ["O", 0.8583, 0.4108, 0.6249], ["Al", 0.3664, 0.1927, 0.6345], ["O", 0.0572, 0.4592, 0.9545], ["Al", 0.4001, 0.8133, 0.6757], ["O", 0.504, 0.7859, 0.9502], ["O", 0.4983, 0.9265, 0.4794], ["O", 0.7583, 0.304, 0.4923], ["O", 0.1162, 0.7412, 0.9569], ["O", 0.8864, 0.0598, 0.5117], ["Al", 0.2373, 0.9535, 0.7416], ["Al", 0.9222, 0.4612, 0.93], ["Al", 0.6525, 0.3454, 0.5334], ["O", 0.9367, 0.4479, 0.47], ["O", 0.1624, 0.3147, 0.7117], ["O", 0.7253, 0.9619, 0.9416], ["O", 0.4109, 0.3573, 0.9782], ["O", 0.2962, 0.8072, 0.5031], ["Al", 0.6144, 0.1559, 0.6624], ["Al", 0.58, 0.1623, 0.9101], ["O", 0.1729, 0.5822, 0.734], ["O", 0.074, 0.1073, 0.4634], ["O", 0.1458, 0.6867, 0.5789], ["O", 0.1775, 0.5246, 0.649], ["O", 0.9728, 0.4147, 0.7028], ["O", 0.6272, 0.5919, 0.7632], ["O", 0.2763, 0.7631, 0.8259], ["O", 0.938, 0.0784, 0.8944], ["O", 0.2553, 0.4693, 0.5578], ["Al", 0.285, 0.1501, 0.5431], ["Al", 0.5576, 0.0891, 0.5712], ["O", 0.9046, 0.2511, 0.9658], ["O", 0.5132, 0.5337, 0.9247], ["Al", 0.0119, 0.1379, 0.8013], ["O", 0.7848, 0.7516, 0.5003], ["O", 0.323, 0.93, 0.9815], ["O", 0.7762, 0.5896, 0.6913], ["O", 0.1007, 0.3231, 0.6116], ["Sc", 0.9299, 0.6737, 0.8454], ["O", 0.4958, 0.8269, 0.636], ["O", 0.8671, 0.9345, 0.7023], ["Al", 0.977, 0.0368, 0.7049], ["O", 0.2824, 0.3702, 0.7809], ["O", 0.2498, 0.7954, 0.6547], ["Al", 0.0775, 0.7017, 0.7538], ["Al", 0.1958, 0.9507, 0.6554], ["O", 0.9035, 0.8584, 0.9783], ["Al", 0.3717, 0.9436, 0.5077], ["O", 0.4298, 0.7155, 0.7195], ["Al", 0.6807, 0.6378, 0.5252], ["O", 0.3735, 0.4868, 0.4782], ["O", 0.0543, 0.7401, 0.8063], ["O", 0.8957, 0.3577, 0.8903], ["O", 0.742, 0.8494, 0.6394], ["Al", 0.4099, 0.4468, 0.7823], ["O", 0.6272, 0.1276, 0.4606], ["O", 0.1297, 0.1154, 0.9805], ["O", 0.2097, 0.6318, 0.8869], ["O", 0.3497, 0.4482, 0.856], ["O", 0.7579, 0.4036, 0.746], ["Sc", 0.8537, 0.7422, 0.6805], ["O", 0.3005, 0.1163, 0.7499], ["O", 0.7821, 0.4449, 0.9574], ["O", 0.6447, 0.9637, 0.5782], ["Al", 0.6694, 0.7743, 0.8302], ["Al", 0.3236, 0.6132, 0.8466], ["O", 0.8926, 0.0943, 0.5912], ["O", 0.506, 0.3682, 0.5345], ["O", 0.4788, 0.4279, 0.7311], ["O", 0.4145, 0.0495, 0.5489], ["Al", 0.2396, 0.3294, 0.8341], ["O", 0.6027, 0.6145, 0.4775], ["O", 0.3631, 0.5898, 0.7905], ["O", 0.6262, 0.314, 0.6721], ["O", 0.9427, 0.6874, 0.7322], ["Al", 0.1222, 0.469, 0.6983], ["O", 0.0048, 0.7272, 0.6427], ["Al", 0.2452, 0.3885, 0.6085], ["O", 0.5539, 0.8085, 0.796], ["Sc", 0.0199, 0.8244, 0.5851], ["O", 0.1203, 0.3992, 0.8613], ["Al", 0.8751, 0.8929, 0.5152], ["O", 0.4955, 0.2965, 0.897], ["O", 0.9744, 0.5684, 0.8934], ["O", 0.8847, 0.8335, 0.8786], ["O", 0.6736, 0.1966, 0.5557], ["O", 0.9209, 0.2397, 0.828], ["O", 0.6202, 0.2267, 0.9699], ["O", 0.142, 0.2234, 0.8028], ["Al", 0.7591, 0.2843, 0.9533], ["Al", 0.9723, 0.3894, 0.592], ["Al", 0.1324, 0.5053, 0.9075], ["O", 0.7368, 0.0697, 0.6491], ["Al", 0.981, 0.9526, 0.8709], ["O", 0.6733, 0.8114, 0.7164], ["O", 0.314, 0.2527, 0.5839], ["O", 0.433, 0.1967, 0.6905], ["Al", 0.4983, 0.2684, 0.8424], ["Al", 0.3612, 0.3957, 0.5222], ["O", 0.4968, 0.0448, 0.927], ["Sc", 0.7893, 0.4239, 0.6789], ["Al", 0.452, 0.0719, 0.7244], ["Al", 0.6181, 0.4384, 0.7597], ["O", 0.9877, 0.1584, 0.6695], ["O", 0.4541, 0.6902, 0.8652], ["Al", 0.4175, 0.4248, 0.9116], ["O", 0.2503, 0.0894, 0.6398], ["O", 0.884, 0.8967, 0.4556], ["O", 0.3618, 0.3616, 0.6469], ["O", 0.6873, 0.9284, 0.8469], ["Al", 0.1472, 0.8594, 0.8219], ["O", 0.1369, 0.6161, 0.4852], ["O", 0.3629, 0.9441, 0.7061], ["O", 0.2712, 0.4532, 0.9337], ["O", 0.0003, 0.4995, 0.5514], ["Al", 0.6168, 0.8186, 0.6036], ["Al", 0.3904, 0.8295, 0.8532], ["O", 0.0361, 0.8913, 0.5221], ["Al", 0.5442, 0.6736, 0.9106], ["O", 0.3262, 0.8499, 0.9041], ["Al", 0.8301, 0.1672, 0.5478], ["Al", 0.0491, 0.0454, 0.5153], ["O", 0.5892, 0.1461, 0.8499], ["O", 0.7392, 0.4875, 0.5352]]}, "structure_after_r2scan": {"lattice_angstrom": [[11.361, 0.0, 0.0], [0.0, 11.361, 0.0], [0.0, 0.0, 31.942]], "sites_fractional": [["Ge", 0.9775, 0.9975, 0.4281], ["Ge", 0.2265, 0.1727, 0.4545], ["Ge", 0.0337, 0.5158, 0.4432], ["Ge", 0.2283, 0.7262, 0.4582], ["Ge", 0.5307, 0.0093, 0.4368], ["Ge", 0.7158, 0.2353, 0.4423], ["Ge", 0.4891, 0.5251, 0.4491], ["Ge", 0.7775, 0.7641, 0.4428], ["Ge", 0.1454, 0.3586, 0.4073], ["Ge", 0.3742, 0.1149, 0.4], ["Ge", 0.1253, 0.8623, 0.4032], ["Ge", 0.3676, 0.6353, 0.4023], ["Ge", 0.6083, 0.385, 0.4039], ["Ge", 0.8608, 0.1415, 0.3946], ["Ge", 0.6361, 0.868, 0.3966], ["Ge", 0.8898, 0.6248, 0.3998], ["Ge", 0.0059, 0.2605, 0.3565], ["Ge", 0.2476, 0.9923, 0.3563], ["Ge", 0.0021, 0.7519, 0.3541], ["Ge", 0.2509, 0.497, 0.358], ["Ge", 0.4955, 0.2527, 0.3568], ["Ge", 0.7504, 0.0003, 0.3527], ["Ge", 0.4969, 0.7511, 0.3555], ["Ge", 0.7486, 0.4985, 0.3584], ["Ge", 0.125, 0.125, 0.3112], ["Ge", 0.375, 0.375, 0.3112], ["Ge", 0.125, 0.625, 0.3112], ["Ge", 0.375, 0.875, 0.3112], ["Ge", 0.625, 0.125, 0.3112], ["Ge", 0.875, 0.375, 0.3112], ["Ge", 0.625, 0.625, 0.3112], ["Ge", 0.875, 0.875, 0.3112], ["Ge", 0.0, 0.0, 0.2668], ["Ge", 0.25, 0.25, 0.2668], ["Ge", 0.0, 0.5, 0.2668], ["Ge", 0.25, 0.75, 0.2668], ["Ge", 0.5, 0.0, 0.2668], ["Ge", 0.75, 0.25, 0.2668], ["Ge", 0.5, 0.5, 0.2668], ["Ge", 0.75, 0.75, 0.2668], ["Ge", 0.125, 0.375, 0.2223], ["Ge", 0.375, 0.125, 0.2223], ["Ge", 0.125, 0.875, 0.2223], ["Ge", 0.375, 0.625, 0.2223], ["Ge", 0.625, 0.375, 0.2223], ["Ge", 0.875, 0.125, 0.2223], ["Ge", 0.625, 0.875, 0.2223], ["Ge", 0.875, 0.625, 0.2223], ["Ge", 0.0, 0.25, 0.1778], ["Ge", 0.25, 0.0, 0.1778], ["Ge", 0.0, 0.75, 0.1778], ["Ge", 0.25, 0.5, 0.1778], ["Ge", 0.5, 0.25, 0.1778], ["Ge", 0.75, 0.0, 0.1778], ["Ge", 0.5, 0.75, 0.1778], ["Ge", 0.75, 0.5, 0.1778], ["Ge", 0.125, 0.125, 0.1334], ["Ge", 0.375, 0.375, 0.1334], ["Ge", 0.125, 0.625, 0.1334], ["Ge", 0.375, 0.875, 0.1334], ["Ge", 0.625, 0.125, 0.1334], ["Ge", 0.875, 0.375, 0.1334], ["Ge", 0.625, 0.625, 0.1334], ["Ge", 0.875, 0.875, 0.1334], ["Ge", 0.9967, 0.9971, 0.0913], ["Ge", 0.2504, 0.2515, 0.0889], ["Ge", 0.0047, 0.4971, 0.0865], ["Ge", 0.254, 0.7467, 0.0871], ["Ge", 0.5033, 0.9988, 0.0878], ["Ge", 0.7529, 0.2458, 0.0884], ["Ge", 0.4919, 0.508, 0.0901], ["Ge", 0.7586, 0.7455, 0.0873], ["Ge", 0.1204, 0.3634, 0.0403], ["Ge", 0.3778, 0.1285, 0.0451], ["Ge", 0.1281, 0.8819, 0.0484], ["Ge", 0.3683, 0.6163, 0.0375], ["Ge", 0.6272, 0.3876, 0.051], ["Ge", 0.867, 0.1038, 0.044], ["Ge", 0.6326, 0.8733, 0.0437], ["Ge", 0.8949, 0.6284, 0.0395], ["Ge", 0.004, 0.2142, 0.0027], ["Ge", 0.224, 0.029, 0.0049], ["Ge", 0.0188, 0.7715, 0.9964], ["Ge", 0.2672, 0.4545, 0.9931], ["Ge", 0.4993, 0.272, 0.0081], ["Ge", 0.7793, 0.9507, 0.9922], ["Ge", 0.5241, 0.7314, 0.0021], ["Ge", 0.7309, 0.5267, 0.0051], ["O", 0.1015, 0.9804, 0.7046], ["O", 0.1032, 0.8677, 0.8738], ["O", 0.8389, 0.8644, 0.57], ["O", 0.1726, 0.8011, 0.7475], ["O", 0.2706, 0.2588, 0.5006], ["O", 0.7665, 0.6944, 0.8099], ["Al", 0.1996, 0.2435, 0.7568], ["Al", 0.9506, 0.3883, 0.8416], ["Al", 0.3371, 0.0689, 0.8082], ["Al", 0.1247, 0.5657, 0.5426], ["O", 0.2583, 0.0444, 0.4895], ["O", 0.9077, 0.5063, 0.8102], ["O", 0.648, 0.6458, 0.9848], ["Al", 0.992, 0.2658, 0.7068], ["Al", 0.4034, 0.9204, 0.9332], ["O", 0.0576, 0.9499, 0.6192], ["Al", 0.8558, 0.2008, 0.8809], ["O", 0.5745, 0.043, 0.7034], ["Sc", 0.7974, 0.5724, 0.7597], ["Al", 0.2797, 0.6848, 0.7613], ["Al", 0.6891, 0.9376, 0.6899], ["Al", 0.8647, 0.4185, 0.5179], ["Al", 0.4584, 0.3402, 0.6813], ["O", 0.4939, 0.1365, 0.6189], ["Al", 0.5566, 0.024, 0.8254], ["O", 0.1177, 0.1111, 0.5514], ["O", 0.6466, 0.7476, 0.8869], ["Al", 0.7318, 0.8813, 0.8958], ["O", 0.5133, 0.373, 0.8027], ["O", 0.9644, 0.1502, 0.7458], ["O", 0.479, 0.0705, 0.7788], ["O", 0.6128, 0.6977, 0.569], ["O", 0.7208, 0.2035, 0.9077], ["Al", 0.549, 0.7258, 0.7491], ["O", 0.9974, 0.9853, 0.8153], ["Al", 0.132, 0.6725, 0.6366], ["Al", 0.1838, 0.7732, 0.907], ["O", 0.419, 0.9671, 0.8421], ["O", 0.8948, 0.2947, 0.5511], ["Sc", 0.0421, 0.13, 0.6108], ["O", 0.3316, 0.2051, 0.8374], ["O", 0.221, 0.9687, 0.7977], ["Al", 0.7681, 0.9709, 0.6065], ["O", 0.8448, 0.4121, 0.6247], ["Al", 0.3486, 0.1834, 0.6335], ["O", 0.0417, 0.4566, 0.9549], ["Al", 0.3769, 0.8073, 0.6788], ["O", 0.4864, 0.7844, 0.9505], ["O", 0.4897, 0.9212, 0.4786], ["O", 0.7487, 0.2946, 0.4927], ["O", 0.1107, 0.7381, 0.9542], ["O", 0.8707, 0.0549, 0.5115], ["Al", 0.2154, 0.9572, 0.7416], ["Al", 0.9076, 0.4584, 0.9301], ["Al", 0.6381, 0.3382, 0.5322], ["O", 0.9216, 0.4436, 0.4692], ["O", 0.1413, 0.3152, 0.7133], ["O", 0.7169, 0.9577, 0.9425], ["O", 0.394, 0.3587, 0.9791], ["O", 0.2861, 0.7999, 0.5011], ["Al", 0.5968, 0.1493, 0.6617], ["Al", 0.5665, 0.1645, 0.9106], ["O", 0.1506, 0.5824, 0.7401], ["O", 0.0612, 0.1015, 0.463], ["O", 0.1291, 0.6794, 0.5798], ["O", 0.1544, 0.528, 0.6539], ["O", 0.9516, 0.4149, 0.7042], ["O", 0.606, 0.5855, 0.7626], ["O", 0.2696, 0.7537, 0.817], ["O", 0.9272, 0.074, 0.893], ["O", 0.2417, 0.4617, 0.5558], ["Al", 0.2699, 0.1406, 0.5409], ["Al", 0.5409, 0.0803, 0.5708], ["O", 0.8913, 0.2527, 0.9673], ["O", 0.4991, 0.5347, 0.9291], ["Al", 0.9896, 0.1346, 0.8009], ["O", 0.7716, 0.7474, 0.4995], ["O", 0.2883, 0.9398, 0.968], ["O", 0.7554, 0.5877, 0.6905], ["O", 0.0865, 0.3188, 0.6099], ["Sc", 0.9101, 0.6684, 0.8454], ["O", 0.4766, 0.81, 0.6394], ["O", 0.8463, 0.9314, 0.7031], ["Al", 0.9547, 0.0366, 0.7047], ["O", 0.2629, 0.3615, 0.7826], ["O", 0.2285, 0.7945, 0.6557], ["Al", 0.0526, 0.7004, 0.7545], ["Al", 0.1738, 0.9474, 0.6554], ["O", 0.9026, 0.8628, 0.9784], ["Al", 0.3609, 0.9365, 0.5059], ["O", 0.4004, 0.7172, 0.7255], ["Al", 0.6668, 0.6324, 0.5253], ["O", 0.3599, 0.4811, 0.4757], ["O", 0.0354, 0.7345, 0.8077], ["O", 0.8811, 0.3545, 0.8907], ["O", 0.7212, 0.8416, 0.6407], ["Al", 0.3888, 0.4367, 0.7763], ["O", 0.6201, 0.1213, 0.4596], ["O", 0.1182, 0.1247, 0.9801], ["O", 0.1945, 0.6282, 0.883], ["O", 0.3351, 0.4327, 0.861], ["O", 0.7381, 0.3998, 0.7448], ["Sc", 0.837, 0.738, 0.68], ["O", 0.282, 0.1161, 0.7503], ["O", 0.7672, 0.4441, 0.9574], ["O", 0.6237, 0.953, 0.5794], ["Al", 0.6534, 0.7764, 0.8301], ["Al", 0.3141, 0.5919, 0.8475], ["O", 0.8721, 0.0876, 0.591], ["O", 0.4918, 0.3612, 0.5316], ["O", 0.4623, 0.4212, 0.7278], ["O", 0.3994, 0.0404, 0.5478], ["Al", 0.2201, 0.3221, 0.8359], ["O", 0.5884, 0.6105, 0.4779], ["O", 0.3469, 0.5731, 0.7922], ["O", 0.6087, 0.3075, 0.6698], ["O", 0.9184, 0.6849, 0.733], ["Al", 0.1018, 0.4726, 0.7023], ["O", 0.9856, 0.7266, 0.6425], ["Al", 0.2327, 0.3735, 0.6044], ["O", 0.5225, 0.7908, 0.8008], ["Sc", 0.0031, 0.8186, 0.5849], ["O", 0.1023, 0.3981, 0.8618], ["Al", 0.8597, 0.8881, 0.5152], ["O", 0.4807, 0.2975, 0.9007], ["O", 0.9578, 0.5696, 0.895], ["O", 0.8684, 0.8325, 0.8775], ["O", 0.6561, 0.1886, 0.555], ["O", 0.8995, 0.2366, 0.828], ["O", 0.6057, 0.2278, 0.9702], ["O", 0.12, 0.2187, 0.8041], ["Al", 0.7459, 0.283, 0.9539], ["Al", 0.9578, 0.3877, 0.5917], ["Al", 0.1159, 0.5079, 0.9081], ["O", 0.718, 0.0615, 0.6492], ["Al", 0.9691, 0.9479, 0.8687], ["O", 0.645, 0.8119, 0.7204], ["O", 0.2998, 0.241, 0.5819], ["O", 0.4139, 0.1918, 0.689], ["Al", 0.4711, 0.2784, 0.8455], ["Al", 0.3473, 0.3899, 0.5195], ["O", 0.49, 0.0405, 0.9255], ["Sc", 0.7705, 0.4224, 0.6779], ["Al", 0.4329, 0.0706, 0.7248], ["Al", 0.5984, 0.4321, 0.759], ["O", 0.9677, 0.1582, 0.6689], ["O", 0.4398, 0.6714, 0.8642], ["Al", 0.4027, 0.4232, 0.9176], ["O", 0.2304, 0.0838, 0.6388], ["O", 0.8728, 0.8939, 0.4553], ["O", 0.3444, 0.3548, 0.6439], ["O", 0.6714, 0.9324, 0.8446], ["Al", 0.1348, 0.8528, 0.8186], ["O", 0.1246, 0.6102, 0.4844], ["O", 0.3433, 0.9425, 0.7074], ["O", 0.2569, 0.4685, 0.9375], ["O", 0.9865, 0.494, 0.55], ["Al", 0.5958, 0.8078, 0.6056], ["Al", 0.3957, 0.8138, 0.8427], ["O", 0.0196, 0.8861, 0.522], ["Al", 0.5251, 0.672, 0.9103], ["O", 0.3238, 0.8364, 0.8962], ["Al", 0.8135, 0.1622, 0.5474], ["Al", 0.0329, 0.0398, 0.5147], ["O", 0.5698, 0.158, 0.8511], ["O", 0.7243, 0.4806, 0.5339]]}, "definitions": "The barrier for holes is the channel's valence edge less the insulator's, and that for electrons is the insulator's conduction edge less the channel's. By our own rule, the glass's valence edge passes over one filled level for every 20 anions, which in oxides usually puts it 0.2 to 0.7 eV under the highest, and with nitrogen can put it further. Its conduction edge passes over up to as many empty levels that are spread over fewer than ten atoms.", "run_times": ["r²SCAN and HSE06 on the channel's crystal in our DFT code (8 atoms): 44 s on 16 vCPUs (Intel Xeon).", "melt, quench and vibrations of the glass with PET-MAD, 6 runs (125 atoms): 1,288 to 2,532 s each on 4 vCPUs (AMD EPYC, Intel Xeon).", "r²SCAN relaxation of the glass in our DFT code, 6 runs (125 atoms): 91 to 264 s each on 16 vCPUs (AMD EPYC).", "levels of the glass in our DFT code, once with HSE06 and twice with dielectric-dependent PBE0, 6 runs (125 atoms): 146 to 462 s each on 16 vCPUs (AMD EPYC, Intel Xeon).", "melt and quench of the insulator on the channel with PET-MAD, 10 runs (254 atoms): 1,307 to 1,928 s each on 16 vCPUs (AMD EPYC).", "r²SCAN relaxation of the stack in our DFT code, 10 runs (254 atoms): 185 to 404 s each on 16 vCPUs (AMD EPYC, Intel Xeon)."]}